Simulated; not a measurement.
{"formula": "CsCdAlCl6", "space_group": "P312", "property": "band gap", "method": {"name": "HSE06, without phonons or spin–orbit coupling, but for the values that name the coupling", "program": "dft"}, "notes": ["Coordinates of k are in the reciprocal axes of the conventional cell."], "structure": {"cell": {"a": 6.459, "c": 7.688}, "sites": [["Cs", "1a", 0, 0, 0], ["Cd", "1d", "1/3", "2/3", 0.5], ["Al", "1f", "2/3", "1/3", 0.5], ["Cl", "6l", 0.3817, 0.0331, 0.6788]], "relaxed_in": "r²SCAN+rVV10", "starting_structure": "a calculated one from the Alexandria database"}, "values": {"band_gap_eV": 5.72, "gap_type": "direct", "valence_top_at": "Γ", "conduction_bottom_at": "Γ", "least_direct_gap_eV": 5.72, "band_gap_with_spin_orbit_eV": 5.71}, "ground_state": {"method": "r²SCAN+rVV10", "program": "dft", "energy_above_hull_meV_per_atom": 79, "band_gap_eV": 4.94, "magnetic_order": "none"}, "notes_on_the_results": {"notes": ["The valence bands are as high at a point near k = (0.16, 0.16, 0.09), to within 0.01 eV.", "The gap with spin–orbit coupling is HSE06's, less the 0.01 eV that the coupling takes from the gap in r²SCAN on this structure."], "on_the_method": {"known_error": "In our tests on ten ionic halides to which it gave 4 to 6 eV, HSE06 was 1.1 to 2.6 eV narrower than the measured band gap."}}, "run_times": {"this_property": ["HSE06 single point with band energies (9 atoms, 3×3×3 k-mesh, bands at 4 k-points): 25 s on 16 vCPUs (Intel Xeon).", "r²SCAN single point, 2 runs (9 atoms): 7 s (48 k-points) and 14 s (180 k-points) on 4 vCPUs (Intel Xeon).", "r²SCAN single point with band energies, 2 runs (9 atoms, 48 k-points): 10 s (bands at 14 k-points) and 16 s (bands at 34 k-points) on 4 vCPUs (Intel Xeon).", "r²SCAN+SOC single point with band energies (9 atoms, 48 k-points, with a search for the band edges over many further k-points): 34 s on 16 vCPUs (Intel Xeon).", "Together these used 19 vCPU-minutes.", "Of these, the runs added for a study of the band edges with spin–orbit coupling (methods run: r²SCAN, r²SCAN+SOC) used 12 vCPU-minutes.", "A calculation may also rest on runs that weren't added for it."]}}